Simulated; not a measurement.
{"formula": "K3NaFeCl6", "space_group": "C2/c", "property": "relaxed structure and formation energy", "method": {"name": "r²SCAN+U+rVV10 (U = 2.5 eV on Fe)", "program": "dft", "known_error": "On oxides and halides with a U in our tests, it missed measured formation enthalpies by 0.03 eV per atom and volumes by 2% on average. Its competing phases and elements may have used one too. Put on one zero, their energies agreed within 0.13 meV per atom in nine of ten, but about one magnetic run in fifty ended in another state."}, "notes": ["A learned potential took the relaxation's first steps, and DFT finished it. No distortion of lower symmetry was looked for, except any that an order of spins or orbitals brings, so the crystal may be unstable against one.", "The hull is built from a list of measured and predicted phases of these elements, in the same method. Most of those were relaxed by a learned potential and then loosely by DFT, which in a few left the potential's cell as it was.", "The energies of the metals with a U, and of O₂, F₂ and Cl₂, each have a shift that is fitted to measured formation enthalpies.", "A label such as K1 counts that element's sites, in the structure's order.", "The crystal's structure is within 0.1 Å of space group R-3c.", "The formation energy is relative to bcc K, bcc Na, Fe's fitted energy and Cl₂'s fitted energy.", "In our tests on five chlorides and bromides, the gap in r²SCAN with a U was up to 1.5 eV too narrow.", "r²SCAN+U+rVV10 can choose the wrong magnetic order, or give one to a crystal that really has none.", "With a U, an order of the d orbitals can distort a crystal far more than it really does."], "caution": "Some of these results are doubtful; see the notes after them.", "structure": {"cell": {"a": 11.337, "b": 11.904, "c": 8.281, "beta": 93.09}, "sites": [["K", "4e", 0, 0.1283, 0.25], ["K", "8f", 0.1914, 0.4383, 0.3727], ["Na", "4e", 0, 0.7489, 0.25], ["Fe", "4c", 0.25, 0.25, 0], ["Cl", "8f", 0.0661, 0.3555, 0.0464], ["Cl", "8f", 0.1263, 0.083, 0.9188], ["Cl", "8f", 0.2314, 0.314, 0.7084]], "relaxed_in": "r²SCAN+U+rVV10 (U = 2.5 eV on Fe)", "before_relaxation": {"source": "a measured one from the Crystallography Open Database", "space_group": "R-3c", "cell": {"a": 12.033, "c": 13.863}, "sites": [["K", "18e", 0.3761, 0, 0.25], ["Na", "6a", 0, 0, 0.25], ["Fe", "6b", 0, 0, 0], ["Cl", "36f", 0.027, 0.1799, 0.3925]]}}, "values": {"formation_energy_eV_per_atom": -1.96, "energy_above_hull_meV_per_atom": 0, "band_gap_eV": 3.26, "gap_is_direct": true, "least_direct_gap_eV": 3.26, "density_g_per_cm3": 2.43, "volume_Å3_per_atom": 25.36, "magnetic_order": "antiferromagnetic", "kind_of_order_is_decided_in_this_method": false, "net_moment_μB_per_formula_unit": 0.0, "dimensions_of_bonding": 3, "is_polar": false, "nearest_neighbours_Å": {"Fe–Cl": 2.48, "Na–Cl": 2.77, "K–Cl": 3.12}, "neighbours": {"K1 and K2": "8 Cl at 3.12 to 3.29 Å", "Na": "6 Cl (2 at 2.77, 2 at 2.79 and 2 at 2.82 Å) [distorted NaCl₆ trigonal prism]", "Fe": "6 Cl (2 at 2.48, 2 at 2.50 and 2 at 2.53 Å) [FeCl₆ octahedron]", "Cl1, Cl2 and Cl3": "1 Fe at 2.48 to 2.53 Å, 1 Na at 2.77 to 2.82 Å and 4 K at 3.12 to 3.29 Å"}, "shortest_distances_of_other_pairs_Å": {"Na–Fe": 3.42, "K–Fe": 3.88}, "lowest_mixture_of_other_formulas": [{"formula": "KFeCl3", "space_group": "Pnma", "share_of_atoms": 0.455, "formation_energy_eV_per_atom": -1.671, "structure_is_from": "the Materials Project"}, {"formula": "KCl", "space_group": "Fm-3m", "share_of_atoms": 0.364, "formation_energy_eV_per_atom": -2.232, "structure_is_from": "the Materials Project"}, {"formula": "NaCl", "space_group": "Fm-3m", "share_of_atoms": 0.182, "formation_energy_eV_per_atom": -2.091, "structure_is_from": "the Materials Project"}], "energy_above_that_mixture_meV_per_atom": -8}, "measured": ["Measured at an unlisted temperature, in space group R-3c: a = 12.033 Å and c = 13.863 Å (Figgis et al., Acta Crystallographica C, 2000; COD 2011056). The relaxed volume is 3.7% smaller. The relaxed crystal is less symmetric than the measured one: its cell's shape differs by strains of up to 0.7%, and its atoms are displaced by up to 0.04 Å.", "Measured on K3NaFeCl6 (rinneite, R-3c): density 2.3 g/cm³.", "Measured on K3NaFeCl6 (rinneite, R-3c): density 2.35 g/cm³ (specific gravity).", "Measured on K3NaFeCl6 (R-3c): volume 26.28 Å³/atom (diffraction)."], "notes_on_the_results": {"notes": ["The lowest orders that were compared lie within 1 meV per magnetic atom of each other, so in this method the crystal would order only below about 10 K, if at all, unless other pairs of spins couple more strongly.", "In a separate calculation of its elastic constants at 0 K, a strain lowered the structure's energy, so it came out mechanically unstable. These values are for it undistorted.", "The crystal's relaxation began in space group R-3c with 22 atoms in the primitive cell, and didn't keep that symmetry.", "Another structure of this formula, one from the Materials Project in space group R-3m, lies 70 meV per atom above the crystal.", "The magnetic order is undecided, since the lowest states are too close to rank with confidence.", "The gap depends on the order: in r²SCAN+U+rVV10 and on the same k-points, another state, with a net moment of 4.0 μB per formula unit, has a gap that is 0.09 eV narrower.", "Occupations of the d shells' natural orbitals, out of 1 for each spin, with U = 2.5 eV on Fe: Fe, majority 1.00 × 5 and minority 0.99, 0.13, 0.10, 0.03 × 2.", "The electrons with a U may settle in several states, and this is the lowest that a search found in this cell. The orbitals with a U have less symmetry than the starting structure, and the atoms were free to follow.", "The band gap is direct, at the zone-boundary point k = (0, 1, 0). The conduction bands are as low at the zone-boundary point k = (0.5, 0.5, 0), to within 0.01 eV. Here k is in the reciprocal axes of the conventional cell."]}, "run_times": {"relaxation_and_ground_state": ["r²SCAN+U+rVV10 single point, 14 runs (spin-polarised): from 8 s (22 atoms, 12 k-points, light settings) to 43 s (44 atoms, 8 k-points, light settings) on 16 vCPUs (AMD EPYC), summing to 5.7 min.", "r²SCAN+U+rVV10 single point (22 atoms, 16 k-points, light settings): 23 s on 4 vCPUs (AMD EPYC).", "r²SCAN+U+rVV10 search for the lowest filling of the orbitals, 2 runs (22 atoms, spin-polarised, light settings): 3.9 min (9 k-points) and 5.8 min (2×2×2 k-mesh) on 4 vCPUs (AMD EPYC).", "r²SCAN+U+rVV10 search for the lowest filling of the orbitals (22 atoms, 9 k-points, spin-polarised, light settings): 52 s on 16 vCPUs (AMD EPYC).", "r²SCAN+U+rVV10 relaxation, 5 runs (22 atoms, spin-polarised): from 40 s (3×3×3 k-mesh, 5 steps) to 1.8 min (16 k-points, 8 steps) on 16 vCPUs (AMD EPYC), summing to 6.8 min.", "r²SCAN+U+rVV10 single point with band energies, 2 runs (22 atoms, 96 k-points, spin-polarised): 83 s (bands at 21 k-points) and 85 s (bands at 80 k-points) on 16 vCPUs (AMD EPYC).", "Together these used 5.0 vCPU-hours."]}}